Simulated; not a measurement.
{"formula": "RbIn3Cr2O8(OH)6", "space_group": "R-3m", "property": "large polarons", "method": {"name": "r²SCAN, by Fröhlich's model and Feynman's solution of it, from the band masses, the Born charges and the vibrations at Γ", "program": "dft", "known_error": "In our tests on six simple semiconductors and halides, the electrons' coupling lay within 20% of the value that follows from measurements in five (listed by Devreese, arXiv:cond-mat/0004497) and was half of it in CuCl (whose measured phonon we took from memory), and holes, edges of d or f bands and compounds of Pb, Bi or Po weren't tested."}, "notes": ["Spin–orbit coupling is left out. Where an edge is made of the levels of In, other than s levels, it can change that carrier's mass severalfold, and the other values change with the mass.", "Masses are in electron masses, at the polar phonons' energy from each band edge, and α is the Fröhlich coupling. The model leaves out short-range forces, which can trap a carrier whatever its α.", "Here k is in the reciprocal vectors of the cell that is given.", "The remaining notes are on the crystal's structure and ground state.", "In a chromate or an alkali metal's vanadate, the gap in r²SCAN can be too wide, as four were by 15 to 23% in our tests."], "values": {"electron_frohlich_coupling": 9.87, "electron_polaron_binding_meV": null, "electron_polaron_mass_m_e": null, "hole_frohlich_coupling": 3.86, "hole_polaron_binding_meV": 198, "hole_polaron_mass_m_e": 4.2, "mean_longitudinal_polar_phonon_meV": 47}, "structure": {"cell": {"a": 7.836, "c": 18.055}, "sites": [["Rb", "3a", 0, 0, 0], ["In", "9d", 0.5, 0, 0.5], ["Cr", "6c", 0, 0, 0.3142], ["O", "6c", 0, 0, 0.4041], ["O", "18h", 0.1137, 0.8863, 0.7181], ["O", "18h", 0.128, 0.872, 0.1349], ["H", "18h", 0.1385, 0.8615, 0.5512]], "relaxed_in": "r²SCAN", "starting_structure": "a calculated one from the Materials Cloud three-dimensional crystals database, as copied in the data set Massive Atomic Diversity"}, "ground_state": {"method": "r²SCAN", "program": "dft", "energy_above_hull_meV_per_atom": 1, "magnetic_order": "none"}, "notes_on_the_results": {"notes": ["ε∞ is 3.12 and ε₀ is 6.90, and 1/ε∞ − 1/ε₀, as a mean over directions, is 0.176. The longitudinal polar modes that screen most lie between 17 and 122 meV. One mean stands for them only roughly.", "Electrons, at a point near k = (0.07, 0.19, 0.11): the conductivity mass is 7.4, and α uses ⟨√m⟩² = 9.1. Summed over the polar modes, α is 9.87, and with a mean phonon of 46 meV the length √(ħ/2mω) is 3.0 Å. The polaron is bound by 612 meV, and its mass is 900. With the band's anisotropy, the coupling adds to the polaron's mass, to first order, as α = 11.15 would in a round band. By direction and band, the masses run from about 3.3 to 18 or more, so one mass stands for them only roughly. The polaron's binding and mass count as no value, since so strongly coupled a carrier may well trap itself and hop, which a large polaron's model doesn't describe.", "Holes, at Γ: the conductivity mass is 1.2, and α uses ⟨√m⟩² = 1.5. Summed over the polar modes, α is 3.86, and with a mean phonon of 49 meV the length √(ħ/2mω) is 7.3 Å. The polaron is bound by 198 meV, and its mass is 4.2. With the band's anisotropy, the coupling adds to the polaron's mass, to first order, as α = 5.04 would in a round band. By direction and band, the masses run from about 0.79 to 16 or more, so one mass stands for them only roughly. The band is no ellipsoid, and by a rough estimate its warping could change the polaron's mass by a tenth to a fifth.", "Each band within 0.12 eV of an edge is calculated out to 0.4 Å⁻¹ from it, and interpolated smoothly between the calculated directions. The conductivity mass is from the carriers' mean squared speed in those bands, by Boltzmann's weights. Their kT is set to two fifths of the phonons' energy, so that a parabolic band's current would be carried at that energy.", "For the coupling and the range of masses, a band is taken as a parabola in each direction, which understates α and the polaron's mass where it flattens further out. Where it doesn't reach the phonons' energy, the parabola is fitted where it comes nearest to that, and is rough. In the coupling, a split-off band counts by its Boltzmann factor at 300 K, or is left out if it's over 0.04 eV away and flat in some direction. A polaron's mass is the conductivity mass times the factor that Feynman's whole solution gives for the ellipsoid that best fits its band."]}, "run_times": {"this_property": ["r²SCAN DFPT Γ-point phonons, permittivity and Born charges with their ground state (26 atoms, 4×4×4 k-mesh, further k-points of its own for the field's response): 52 s on 16 vCPUs (AMD EPYC).", "r²SCAN single point with band energies, 2 runs (26 atoms, 3×3×3 k-mesh): 9 s (bands at 56 k-points) and 37 s (bands at 393 k-points) on 16 vCPUs (AMD EPYC).", "r²SCAN single point with band energies (26 atoms, 3×3×3 k-mesh, bands at 1 k-point): 9 s on 4 vCPUs (AMD EPYC).", "r²SCAN single point with band energies (26 atoms, 3×3×3 k-mesh, bands at 169 k-points): 55 s on 4 vCPUs (Intel Xeon).", "Together these used 30 vCPU-minutes."]}}